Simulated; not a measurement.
{"formula": "PdAg4Au", "space_group": "C2/m", "property": "electric field gradients and quadrupole couplings", "method": {"name": "r²SCAN", "program": "our DFT code", "known_error": "These runs use's own PAW data, which differ from the ground state's."}, "notes": ["The gradients are for atoms at rest. Vzz is the tensor's principal value of largest size. A coupling is the size of eQVzz/h, for the isotope's tabulated quadrupole moment Q (Stone, IAEA, INDC(NDS)-0833, 2021). A site's number counts its element's sites in the structure's order.", "Spin–orbit coupling is left out, which can move the gradients at and beside Au. In our tests it moved some heavy elements' by next to nothing, and Bi's in Bi₂Se₃ by over half."], "caution": "Some of these results are doubtful; see the notes after them.", "values": {"sites": {"Pd": {"Vzz_1e21_V_per_m2": -1.33, "asymmetry": 0.08, "isotope": "105Pd", "quadrupole_coupling_size_MHz": 21.2, "highest_NQR_line_MHz": 6.36}, "Ag1": {"Vzz_1e21_V_per_m2": 1.6, "asymmetry": 0.12}, "Ag2": {"Vzz_1e21_V_per_m2": 1.41, "asymmetry": 0.49}, "Au": {"Vzz_1e21_V_per_m2": -8.44, "asymmetry": 0.19, "Vzz_axis": "towards a neighbouring Pd", "isotope": "197Au", "quadrupole_coupling_size_MHz": 112, "highest_NQR_line_MHz": 56.2}}}, "structure": {"cell": {"a": 9.056, "b": 4.098, "c": 5.729, "beta": 107.83}, "sites": [["Pd", "2a", 0, 0, 0], ["Ag", "4i", 0.3333, 0, 0.164], ["Ag", "4i", 0.335, 0, 0.6702], ["Au", "2c", 0, 0, 0.5]], "relaxed_in": "r²SCAN", "starting_structure": "a calculated one from the Alexandria database"}, "ground_state": {"method": "r²SCAN", "program": "our DFT code", "energy_above_hull_meV_per_atom": 0, "magnetic_order": "none"}, "notes_on_the_results": {"notes": ["By Löwdin's projections in our DFT code, Au's d orbitals hold 9.80 electrons, and dxy + dx²−y² − (dxz + dyz)/2 − dz² is +0.01, with z along the axis of Vzz. These counts move charge from anions to cations, so they compare only between sites with like neighbours, and to about 0.03 electron. A positive imbalance makes Vzz more positive, but uneven p orbitals, which aren't counted, often outweigh it.", "The gradient at Pd is what is left of large parts that cancel. In our repeats of gradients over 0.3 × 10²¹ V/m² that passed our other checks, our DFT code's and VASP's sizes differed by over a quarter at 3 of 36 sites of Pd.", "The gradient at Au is less sure than the known error says. Those of linear gold(I) were 11 to 38% too small, and those of square-planar gold(III) up to 1.9 mm/s off, most of all where the measured one is near zero.", "At Pd, Ag1 and Ag2, a coarser mesh of k-points may change the gradient by up to a quarter, or by 0.04 × 10²¹ V/m² where it is small."]}, "run_times": {"this_property": ["Our DFT code, r²SCAN single point with electric field gradients (6 atoms, 3,840 k-points): 53 s on 16 vCPUs (Intel Xeon).", "Our DFT code, r²SCAN single point with electric field gradients on a coarser k-mesh as a check (6 atoms, 1,944 k-points): 55 s on 4 vCPUs (Intel Xeon).", "Our DFT code, r²SCAN single point (6 atoms, 972 k-points): 28 s on 4 vCPUs (AMD EPYC).", "Together these used 20 vCPU-minutes."]}}